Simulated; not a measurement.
{"material": "amorphous SiO₂/largely crystalline HfO₂ with an oxide layer of 75% Nb and 25% Ca", "family": "dipole layers between amorphous silica and largely crystalline hafnia", "design": {"dopant": "Ca", "codopant": "Nb", "share": 75}, "added_cations_1e14_per_cm2": {"Ca": 1.81, "Nb": 5.44}, "method": "Learned potentials made this structure. NEP89 quenched the two films, and PET-MAD relaxed them, and then, with every mass set to 25 u, melted the middle of the stack at 5000 K, held it at 3200 K for 4.5 ps, cooled it to 1400 K in 9 ps and then to 100 K, and relaxed it. r²SCAN at 500 eV (PAW, Γ point, dipole correction) then relaxed it for up to 12 steps, towards 0.12 eV/Å. Atoms tagged 0 stayed where the potentials put them, and those tagged 2 moved as one body. The undoped stacks' and crystalline oxides' values were calculated beforehand in the DFT code, with the same PAW files. A threshold shift is the vacuum step of a blank, which is the same stack with a layer of HfO₂, less this stack's.", "check_against_measurements": "This method missed its check: for six elements, differences between mean shifts were 0.32 V off, where 0.25 was allowed and predicting no change gives 0.44. That supports a large change's direction, and not its size. The other quantities are unchecked. No measured shift was compared for Ca. No measured shift was compared for Nb.", "limits": "There is no silicon channel, gate metal or fixed charge, and the layer was put at the interface by hand. The potentials have no explicit long-range electrostatics. PET-MAD's energies favour large dipoles more than r²SCAN's do, so it probably exaggerates differences between layers. The slab's free faces can set its gap. The melt's height is fixed by an assumed volume for each oxide, which the added thickness mostly repeats.", "note": "This is one small glass. Its step scatters from glass to glass by 0.6 to 1.2 V, depending on the layer, so only the mean of many is a prediction. A state's shares are as the DFT code divides it among the atoms, and another division would give other shares.", "zero_of_the_shifts": "The blank only adds HfO₂ to HfO₂, which should shift nothing, yet its vacuum step lies 0.26 ± 0.05 V from that of the stack with no layer, for an unknown cause. So the zero of these shifts is unsure by about that much, and those from the blank were mostly more negative than the measured ones.", "threshold_shift_of_all_cells_V": {"mean": -0.289, "standard_error": 0.073, "cells": 126, "mean_from_the_stack_with_no_layer": -0.029}, "r2SCAN": {"vacuum_step_hafnia_less_silica_eV": -1.821, "slab_gap_eV": 3.044, "highest_filled_state_shares": {"O": 0.96, "Si": 0.04, "Hf": 0.0, "Nb": 0.0, "Ca": 0.0}, "lowest_empty_state_shares": {"O": 0.32, "Si": 0.0, "Hf": 0.05, "Nb": 0.63, "Ca": 0.0}, "threshold_shift_V": 0.805, "largest_force_left_eV_per_angstrom": 0.114, "dopants": {"Ca": {"effective_coordination_number": 5.14, "oxygen_bond_angstrom": 2.348, "share_of_its_oxygens_on_Si": 0.4, "share_of_its_oxygens_on_Hf": 0.5}, "Nb": {"effective_coordination_number": 4.83, "oxygen_bond_angstrom": 1.928, "share_of_its_oxygens_on_Si": 0.04, "share_of_its_oxygens_on_Hf": 0.81}}, "Si_O_Si_bridges": 46, "oxygens_on_one_Si": 5, "O_O_bonds": 0}, "structure_from_the_learned_potentials": {"cell_angstrom": [10.5, 10.5, 30.0], "elements": "O Si O O O Si Si Si Si O O Si O O O O Si O O O O O O Si O Si O O O O O Si O O O O Si O O Si O O Si O Si Si O O O Si Si Si Si O Si Si O Si O O O Si Si O O O O O O O O O O Hf O O O Hf Hf Hf O O O Hf O O O O Hf Hf Hf Hf O Hf Hf O O O O O Hf Hf O O O Hf Hf Hf O O O O O O O Hf O O O O O O O Hf O O Hf Hf Hf O O Hf O O O O Hf O O O O O O Hf Nb O O Nb O Nb O O O O O O O Nb Nb O O Nb O Ca Ca O O O O", "tags": "1001110111111100000110001101011101111010101110000101000111010000011100012222111221212111111121221122212122212222111211122112121221112211221122121111111111111111111111111", "positions_angstrom": [[5.734, 6.351, 16.743], [4.524, 10.298, 6.044], [1.972, 4.996, 6.59], [3.137, 10.464, 9.955], [1.546, 1.882, 11.056], [4.266, 2.763, 11.89], [3.104, 3.962, 7.16], [0.73, 6.55, 14.14], [6.024, 8.77, 11.235], [0.544, 8.162, 10.802], [0.731, 6.572, 18.771], [0.445, 8.993, 12.187], [3.798, 1.236, 12.145], [7.774, 4.219, 11.276], [4.598, 0.019, 7.682], [3.506, 0.895, 5.381], [0.924, 6.164, 7.056], [7.426, 4.479, 6.437], [9.435, 8.549, 8.754], [0.776, 6.525, 15.795], [7.106, 9.715, 11.979], [1.912, 10.171, 6.986], [0.801, 6.593, 8.625], [9.848, 1.529, 6.388], [9.844, 5.775, 13.806], [5.091, 6.661, 11.738], [3.828, 8.836, 5.82], [7.192, 1.534, 11.439], [4.62, 3.964, 6.493], [9.562, 1.503, 11.839], [4.663, 5.688, 10.515], [10.254, 7.402, 9.6], [3.237, 8.404, 8.339], [4.561, 8.234, 11.878], [4.663, 5.936, 13.125], [3.965, 4.154, 14.928], [2.527, 0.606, 11.31], [7.57, 10.186, 7.638], [5.331, 9.028, 17.181], [2.565, 8.672, 6.864], [9.463, 9.67, 12.383], [9.697, 3.078, 6.795], [7.227, 2.952, 12.15], [6.6, 7.2, 11.338], [3.432, 4.947, 13.603], [2.15, 1.126, 6.264], [9.974, 0.565, 7.702], [9.91, 5.659, 6.672], [6.497, 2.114, 7.025], [4.685, 4.422, 9.513], [7.138, 0.727, 6.454], [8.399, 0.352, 11.512], [8.919, 4.444, 7.143], [8.658, 4.427, 8.762], [4.135, 9.626, 8.967], [9.022, 4.698, 10.303], [5.524, 9.264, 9.756], [0.234, 2.583, 11.741], [6.092, 4.233, 8.64], [1.682, 10.037, 12.185], [2.488, 2.455, 7.16], [8.942, 10.105, 8.52], [6.124, 3.7, 7.096], [1.508, 7.546, 6.382], [8.492, 1.073, 5.609], [9.32, 6.297, 10.355], [8.664, 0.109, 9.965], [2.039, 5.771, 13.622], [3.309, 4.565, 8.626], [6.03, 0.002, 5.508], [0.724, 1.404, 5.531], [4.555, 3.026, 10.332], [3.701, 2.896, 22.801], [5.451, 4.013, 23.082], [0.204, 5.423, 22.6], [5.444, 5.384, 24.551], [5.585, 3.785, 17.096], [7.097, 5.63, 20.493], [3.958, 5.027, 16.796], [7.204, 1.43, 24.192], [7.202, 0.173, 22.61], [8.793, 1.636, 20.632], [1.95, 0.133, 24.564], [1.957, 8.306, 19.351], [7.198, 8.147, 22.793], [7.181, 4.289, 18.972], [3.567, 2.15, 18.9], [8.834, 9.593, 21.025], [3.535, 0.647, 20.509], [5.39, 3.096, 19.175], [3.737, 5.805, 20.537], [9.455, 3.95, 14.417], [3.689, 5.424, 22.601], [10.322, 0.427, 20.495], [8.954, 4.011, 23.085], [8.948, 5.386, 24.552], [2.045, 9.538, 20.953], [7.685, 4.423, 15.68], [8.956, 0.134, 24.562], [5.451, 0.134, 24.565], [5.448, 9.264, 23.092], [1.577, 2.554, 18.498], [3.698, 0.172, 22.608], [5.48, 9.507, 20.923], [0.203, 2.896, 22.803], [3.694, 6.675, 24.186], [1.952, 4.014, 23.089], [5.568, 8.264, 19.319], [0.203, 0.174, 22.604], [0.197, 8.148, 22.796], [5.455, 2.576, 24.612], [1.944, 7.827, 24.615], [9.098, 5.255, 20.807], [5.444, 6.851, 20.871], [3.721, 7.328, 19.036], [3.702, 1.427, 24.192], [0.131, 9.38, 19.057], [1.978, 4.316, 20.921], [6.846, 1.676, 18.496], [1.954, 2.576, 24.619], [5.449, 7.824, 24.614], [7.035, 6.887, 18.93], [3.529, 6.667, 15.703], [7.196, 6.677, 24.181], [2.121, 4.294, 17.299], [7.194, 5.422, 22.596], [3.451, 10.325, 16.887], [8.949, 9.264, 23.088], [0.203, 1.425, 24.192], [0.352, 3.136, 13.263], [0.603, 8.041, 13.514], [7.202, 0.446, 20.503], [7.205, 2.897, 22.798], [8.944, 7.826, 24.613], [3.64, 9.91, 18.93], [1.644, 1.535, 20.324], [1.947, 9.264, 23.089], [3.697, 8.147, 22.802], [10.373, 1.307, 18.414], [4.152, 4.779, 18.885], [1.948, 5.384, 24.562], [8.952, 2.577, 24.619], [1.897, 6.824, 20.842], [0.197, 6.678, 24.186], [0.479, 5.422, 20.418], [9.74, 9.707, 16.069], [7.078, 9.699, 18.83], [0.359, 10.24, 17.341], [1.856, 1.097, 16.913], [4.922, 7.934, 15.542], [5.488, 4.27, 20.943], [5.658, 3.129, 12.686], [5.401, 1.575, 20.624], [3.793, 9.4, 15.165], [4.962, 1.124, 16.581], [7.458, 0.509, 15.715], [9.007, 5.86, 17.381], [6.548, 0.306, 17.253], [7.186, 5.25, 17.27], [7.935, 2.916, 13.604], [6.392, 8.01, 14.516], [0.32, 5.338, 17.193], [10.315, 3.832, 10.763], [8.266, 9.233, 14.323], [6.025, 2.817, 15.071], [1.864, 8.992, 17.271], [0.25, 4.097, 18.998], [3.197, 3.825, 12.456], [10.313, 3.808, 16.196]]}, "structure_after_r2SCAN": {"cell_angstrom": [10.5, 10.5, 30.0], "elements": "O Si O O O Si Si Si Si O O Si O O O O Si O O O O O O Si O Si O O O O O Si O O O O Si O O Si O O Si O Si Si O O O Si Si Si Si O Si Si O Si O O O Si Si O O O O O O O O O O Hf O O O Hf Hf Hf O O O Hf O O O O Hf Hf Hf Hf O Hf Hf O O O O O Hf Hf O O O Hf Hf Hf O O O O O O O Hf O O O O O O O Hf O O Hf Hf Hf O O Hf O O O O Hf O O O O O O Hf Nb O O Nb O Nb O O O O O O O Nb Nb O O Nb O Ca Ca O O O O", "tags": "1001110111111100000110001101011101111010101110000101000111010000011100012222111221212111111121221122212122212222111211122112121221112211221122121111111111111111111111111", "positions_angstrom": [[6.108, 6.863, 16.751], [4.524, 10.298, 6.044], [1.972, 4.996, 6.59], [3.155, 10.533, 9.917], [1.584, 2.01, 11.039], [4.33, 2.818, 11.984], [3.104, 3.962, 7.16], [1.001, 6.766, 14.158], [6.096, 8.844, 11.204], [0.604, 8.177, 10.769], [1.064, 7.104, 18.79], [0.502, 9.06, 12.117], [3.82, 1.293, 12.127], [7.678, 4.358, 11.229], [4.598, 0.019, 7.682], [3.506, 0.895, 5.381], [0.924, 6.164, 7.056], [7.426, 4.479, 6.437], [9.435, 8.549, 8.754], [1.093, 6.908, 15.794], [7.135, 9.849, 11.883], [1.912, 10.171, 6.986], [0.801, 6.593, 8.625], [9.848, 1.529, 6.388], [10.154, 5.916, 13.861], [5.227, 6.718, 11.662], [3.828, 8.836, 5.82], [7.366, 1.681, 11.502], [4.62, 3.964, 6.493], [9.687, 1.459, 12.015], [4.686, 5.817, 10.427], [10.272, 7.416, 9.596], [3.237, 8.404, 8.339], [4.685, 8.274, 11.927], [4.943, 5.916, 13.034], [4.202, 4.503, 15.056], [2.555, 0.715, 11.253], [7.57, 10.186, 7.638], [5.705, 9.552, 17.209], [2.565, 8.672, 6.864], [9.487, 9.64, 12.331], [9.697, 3.078, 6.795], [7.298, 3.102, 12.198], [6.703, 7.289, 11.219], [3.659, 5.098, 13.641], [2.15, 1.126, 6.264], [9.974, 0.565, 7.702], [9.91, 5.659, 6.672], [6.497, 2.114, 7.025], [4.697, 4.482, 9.509], [7.138, 0.727, 6.454], [8.47, 0.41, 11.504], [8.919, 4.444, 7.143], [8.658, 4.427, 8.762], [4.135, 9.626, 8.967], [8.985, 4.743, 10.3], [5.522, 9.286, 9.741], [0.267, 2.626, 11.802], [6.092, 4.233, 8.64], [1.688, 10.149, 12.096], [2.488, 2.455, 7.16], [8.942, 10.105, 8.52], [6.124, 3.7, 7.096], [1.508, 7.546, 6.382], [8.492, 1.073, 5.609], [9.339, 6.324, 10.355], [8.768, 0.217, 9.951], [2.333, 6.018, 13.652], [3.309, 4.565, 8.626], [6.03, 0.002, 5.508], [0.724, 1.404, 5.531], [4.583, 3.16, 10.438], [4.068, 3.617, 22.847], [5.818, 4.734, 23.128], [0.571, 6.144, 22.647], [5.811, 6.104, 24.597], [5.889, 4.311, 17.157], [7.46, 6.253, 20.519], [4.28, 5.548, 16.823], [7.57, 2.151, 24.238], [7.568, 0.894, 22.656], [9.16, 2.272, 20.625], [2.316, 0.854, 24.61], [2.305, 8.891, 19.414], [7.565, 8.868, 22.839], [7.515, 4.87, 19.022], [3.932, 2.733, 18.923], [9.198, 10.251, 21.065], [3.922, 1.251, 20.53], [5.722, 3.708, 19.236], [4.106, 6.436, 20.572], [9.696, 4.147, 14.491], [4.056, 6.144, 22.647], [10.691, 1.061, 20.52], [9.321, 4.732, 23.131], [9.314, 6.107, 24.598], [2.438, 10.172, 20.987], [8.002, 4.766, 15.757], [9.323, 0.855, 24.608], [5.818, 0.855, 24.611], [5.815, 9.985, 23.138], [1.939, 3.092, 18.501], [4.065, 0.893, 22.654], [5.822, 10.179, 20.972], [0.57, 3.617, 22.849], [4.061, 7.396, 24.232], [2.318, 4.735, 23.135], [5.919, 8.88, 19.388], [0.569, 0.895, 22.65], [0.564, 8.869, 22.842], [5.822, 3.297, 24.658], [2.31, 8.548, 24.662], [9.455, 5.808, 20.867], [5.808, 7.5, 20.926], [4.079, 7.937, 19.091], [4.069, 2.148, 24.238], [0.502, 9.953, 19.129], [2.352, 4.96, 20.974], [7.16, 2.258, 18.525], [2.32, 3.297, 24.665], [5.816, 8.545, 24.66], [7.382, 7.487, 18.969], [3.904, 7.156, 15.676], [7.563, 7.398, 24.227], [2.455, 4.827, 17.334], [7.56, 6.143, 22.643], [3.814, 10.844, 16.906], [9.316, 9.985, 23.134], [0.57, 2.146, 24.238], [0.475, 3.206, 13.313], [0.773, 8.211, 13.488], [7.564, 1.097, 20.542], [7.572, 3.618, 22.844], [9.311, 8.547, 24.659], [4.061, 10.5, 18.955], [2.013, 2.148, 20.348], [2.314, 9.985, 23.135], [4.063, 8.868, 22.848], [10.736, 1.857, 18.433], [4.474, 5.382, 18.92], [2.314, 6.105, 24.609], [9.319, 3.298, 24.665], [2.231, 7.446, 20.877], [0.564, 7.399, 24.232], [0.839, 6.011, 20.446], [10.117, 10.188, 16.131], [7.44, 10.288, 18.897], [0.726, 10.767, 17.384], [2.225, 1.614, 16.941], [5.274, 8.444, 15.57], [5.827, 4.942, 20.985], [5.737, 3.122, 12.782], [5.763, 2.234, 20.693], [4.163, 9.914, 15.188], [5.316, 1.645, 16.608], [7.837, 0.999, 15.789], [9.313, 6.364, 17.372], [6.9, 0.848, 17.312], [7.514, 5.726, 17.277], [8.082, 3.274, 13.609], [6.72, 8.461, 14.518], [0.619, 5.781, 17.234], [10.215, 3.838, 10.85], [8.629, 9.64, 14.471], [6.26, 3.27, 15.134], [2.235, 9.521, 17.331], [0.608, 4.636, 19.052], [3.298, 3.858, 12.662], [10.635, 4.225, 16.269]]}, "run_times": ["melt and quench of 2 cells with the learned potential PET-MAD, 64 runs (169 atoms): 3,051 to 6,367 s each on 4 vCPUs (AMD EPYC).", "r²SCAN relaxation, 128 runs (169 atoms): 98 to 828 s each on 16 vCPUs (AMD EPYC, Intel Xeon).", "HSE06 single point, 3 runs (169 atoms): 492 to 898 s each on 16 vCPUs (AMD EPYC, Intel Xeon)."]}